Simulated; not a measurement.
{"formula": "RbTl2TiBr6", "space_group": "P-1", "property": "magnetic ground state among collinear orders", "method": {"name": "r²SCAN+U+rVV10 (U = 1.4 eV on Ti)", "program": "dft", "known_error": "On oxides and halides with a U in our tests, it told rightly whether a magnet has a net moment or is an antiferromagnet in 158 of 184, missed measured ordered moments by 0.3 μB on average, and gave an order to 10 of 11 that really have none. Its competing phases and elements may have used any of our builds. Put on one zero, their energies agreed within 0.13 meV per atom in nine of ten, but about one magnetic run in fifty ended in another state."}, "notes": ["The moments are spins alone, and a site's is that within a sphere whose radius is about 0.4 of its atom's shortest bond.", "The values with spin–orbit coupling rest on a further run, with no atom moved and the spins started along c. All the others leave it out.", "In our tests on five chlorides and bromides, the gap in r²SCAN with a U was up to 1.5 eV too narrow.", "A U can give moments to a compound with one d electron that really has none, as it does the metal SrVO₃, and VO₂, whose ions really pair.", "With a U, an order of the d orbitals can distort a crystal far more than it really does."], "caution": "Some of these results are doubtful; see the notes after them.", "structure": {"cell": {"a": 7.42, "b": 7.523, "c": 7.559, "alpha": 67.63, "beta": 67.75, "gamma": 67.7}, "sites": [["Rb", "1a", 0, 0, 0], ["Tl", "2i", 0.2678, 0.2595, 0.2707], ["Ti", "1h", 0.5, 0.5, 0.5], ["Br", "2i", 0.1755, 0.3803, 0.6784], ["Br", "2i", 0.3122, 0.8234, 0.6201], ["Br", "2i", 0.3846, 0.6815, 0.1777]], "relaxed_in": "r²SCAN+U+rVV10 (U = 1.4 eV on Ti)", "starting_structure": "a calculated one from the Alexandria database"}, "values": {"magnetic_order": "ferromagnetic", "kind_of_order_is_decided_in_this_method": false, "net_moment_μB_per_formula_unit": 1.0, "magnetisation_T": 0.034, "site_moments_μB": {"Ti": 0.88}, "with_spin_orbit": {"sizes_of_spin_moments_μB": {"Ti": 0.88}, "net_spin_moment_μB_per_formula_unit": 1.0}, "without_it_on_the_same_k_points": {"sizes_of_spin_moments_μB": {"Ti": 0.88}, "net_spin_moment_μB_per_formula_unit": 1.0}, "list_of_orders": [{"order": "spins opposed in all of the Ti–Ti pairs at 7.42 Å, all at 7.52 Å and none at 7.56 Å", "energy_meV_per_magnetic_atom": -0.1}, {"order": "spins opposed in none of the Ti–Ti pairs at 7.42 Å, all at 7.52 Å and none at 7.56 Å", "energy_meV_per_magnetic_atom": 0.0}, {"order": "spins opposed in all of the Ti–Ti pairs at 7.42 Å, none at 7.52 Å and none at 7.56 Å", "energy_meV_per_magnetic_atom": 0.0}, {"order": "spins opposed in all of the Ti–Ti pairs at 7.42 Å, all at 7.52 Å and all at 7.56 Å", "energy_meV_per_magnetic_atom": 0.0}, {"order": "parallel spins", "energy_meV_per_magnetic_atom": 0}]}, "ground_state": {"method": "r²SCAN+U+rVV10", "program": "dft", "energy_above_hull_meV_per_atom": 41}, "notes_on_the_results": {"notes": ["By their coarse meshes of k-points, the list's energies can be several meV off.", "The crystal's relaxation began in space group R3 with 10 atoms in the primitive cell, and didn't keep that symmetry.", "The magnetic order is undecided, since the lowest states are too close to rank with confidence. One of them has opposed spins and no net moment, and the values are for another. The spins lie 7.4 Å or more apart and hardly couple, so they would be paramagnetic at all but the lowest temperatures.", "No state is clearly lower than this one, of those found from 13 collinear starts. The list's distances and energies, per Ti, are from rougher runs with fewer k-points, on the structure relaxed from parallel spins. With the two compared states relaxed and with the full k-points, the best other state lies 0.1 meV per Ti lower. That is so slight that parallel spins are shown by convention. The gap depends on the order: in r²SCAN+U+rVV10 and on the same k-points, another state, with opposed spins and no net moment, has a gap that is 0.21 eV wider. The list leaves out further states, from 0.0 up.", "The electrons with a U may settle in several states, and this is the lowest that a search found in this cell. The orbitals with a U have less symmetry than the starting structure, and the atoms were free to follow. A run that starts from free atoms' orbitals, with high parallel spins, ends instead in a metal. That lies 41 meV per atom above the lowest state that a search of the orbitals finds, with both on a starting guess that a learned potential had relaxed and DFT hadn't."]}}